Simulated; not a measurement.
{"formula": "Sr2VN3", "space_group": "C2/c", "property": "orbital make-up of the electronic states", "method": {"name": "r²SCAN, with Löwdin's projections of the states", "program": "our DFT code", "known_error": "In our tests on 61 crystals, our DFT code and VASP agreed within 0.05 eV on a centre and 1 point on a share nine times in ten, but another choice of orbitals often changes a share by 10 to 60% of itself, and typically moves a centre by 0.1 eV, or by 0.3 for an early metal's d and 0.7 for a metal's p."}, "notes": ["Our DFT code projects the states on free atoms' orbitals, made orthogonal by Löwdin's method, and our own script averages over energy, so counts and shares are approximate.", "A shell's centre is the mean energy of the middle 80% of its filled states, over all its element's atoms, and its marks are the means around their 10% and 90% points. Its count includes its share of the bonds, so a formally empty shell has one too.", "What a shell has below the lowest energy that is counted, as in the 2s bands of N, O and F, is left out, so its count can be short.", "Energies are from the valence-band top, and states are counted down to −12 eV. A shell may have gaps between its marks, so its centre is a mean and needn't be a level. Weight in a distant band can pull a mark far out, and the centre too.", "The shares of the highest filled and the lowest empty state are means over any states that are degenerate with them. Those within 0.3 eV can differ, since a flatter band nearby can outweigh that state.", "The rest of the states lies in shells that aren't named, such as most elements' outer s, or in no orbital, as between the atoms. Most metals' empty p shells aren't projected on, so their neighbours' counts and shares take in part of that weight.", "The empty d shell of Sr is projected on for the shares, and not for the counts.", "The d shell of Sr is wide enough to take in part of the neighbours' states, so its weight in the filled states can be too high.", "The remaining notes are on the crystal's structure and ground state.", "The gap in r²SCAN is typically 20 to 30% too narrow, by our tests."], "values": {"filled_shells": {"V 3d": {"electrons_per_atom": 3.2, "centre_eV": -2.72, "lower_mark_eV": -3.5, "upper_mark_eV": -1.6}, "N 2p": {"electrons_per_atom": 4.4, "centre_eV": -1.9, "lower_mark_eV": -3.5, "upper_mark_eV": -0.5}}, "shares_within_0.3_eV_of_the_valence_band_top_percent": {"N 2p": 89, "Sr 4d": 6, "V 3d": 2, "the rest": 3}, "shares_within_0.3_eV_of_the_conduction_band_bottom_percent": {"V 3d": 69, "N 2p": 15, "Sr 4d": 11, "the rest": 5}, "shares_of_the_highest_filled_state_percent": {"N 2p": 93, "V 3d": 3, "Sr 4d": 2, "the rest": 2}, "shares_of_the_lowest_empty_state_percent": {"V 3d": 72, "Sr 4d": 14, "N 2p": 10, "the rest": 5}}, "structure": {"cell": {"a": 5.703, "b": 10.987, "c": 12.296, "beta": 90.75}, "sites": [["Sr", "8f", 0.2456, 0.1109, 0.4228], ["Sr", "8f", 0.2464, 0.1973, 0.8539], ["V", "8f", 0.2449, 0.4978, 0.3359], ["N", "4e", 0, 0.0237, 0.25], ["N", "4e", 0, 0.5516, 0.25], ["N", "8f", 0.2239, 0.3399, 0.3666], ["N", "8f", 0.2394, 0.0894, 0.0467]], "relaxed_in": "r²SCAN", "starting_structure": "a calculated one from the Materials Project"}, "ground_state": {"method": "r²SCAN", "program": "our DFT code", "energy_above_hull_meV_per_atom": 0, "magnetic_order": "none"}, "run_times": {"this_property": ["Our DFT code, r²SCAN single point with density of states, 2 runs (24 atoms, 75 k-points, 605-point k-mesh for the density of states): 49 s to 1.7 min each on 16 vCPUs.", "Of these, the runs added for the analysis of the shells (methods run: r²SCAN) used 13 vCPU-minutes.", "Of these, the runs added for the analysis of the band edges (methods run: r²SCAN) used 27 vCPU-minutes.", "A calculation may also rest on runs that weren't added for it."]}}